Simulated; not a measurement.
{"formula": "BaIrSb2", "space_group": "Cmcm", "property": "Mössbauer parameters", "of": {"nucleus": "193Ir"}, "method": {"name": "r²SCAN+rVV10", "program": "dft", "known_error": "These runs use's own PAW data, which differ from the ground state's."}, "notes": ["Spin–orbit coupling is left out, which can move the gradients at and beside Ir and Sb. In our tests it moved some heavy elements' by next to nothing, and Bi's in Bi₂Se₃ by over half."], "values": {"sites": {"Ir": {"isomer_shift_mm_per_s": -0.17, "quadrupole_splitting_mm_per_s": -1.07, "Vzz_1e21_V_per_m2": -6.56, "asymmetry": 0.59, "Vzz_axis": "along b (towards a neighbouring Sb)"}}}, "structure": {"cell": {"a": 4.841, "b": 18.504, "c": 4.83}, "sites": [["Ba", "4c", 0, 0.1071, 0.25], ["Ir", "4c", 0, 0.3112, 0.25], ["Sb", "4c", 0, 0.4516, 0.25], ["Sb", "4c", 0, 0.7503, 0.25]], "relaxed_in": "r²SCAN+rVV10", "starting_structure": "a calculated one from the Open Quantum Materials Database"}, "ground_state": {"method": "r²SCAN+rVV10", "program": "dft", "energy_above_hull_meV_per_atom": 0, "magnetic_order": "none"}, "notes_on_the_results": {"notes": ["The parameters are for atoms at rest. Velocities are for the γ ray of 73 keV. The splitting has the sign of eQVzz, for the ground level's tabulated quadrupole moment Q of +751 mb (Stone, IAEA, INDC(NDS)-0833, 2021).", "By Löwdin's projections in the DFT code, Ir's d orbitals hold 8.22 electrons, and dxy + dx²−y² − (dxz + dyz)/2 − dz² is −0.16, with z along the axis of Vzz. These counts move charge from anions to cations, so they compare only between sites with like neighbours, and to about 0.03 electron. A positive imbalance makes Vzz more positive, but uneven p orbitals, which aren't counted, often outweigh it.", "The isomer shift is against Ir metal, from the density at the nucleus by a straight line that is fitted to the measured shifts of 7 sites. So few sites make the known error itself unsure, and five of them are complex ions, which we calculated in salts of our own choice."]}, "run_times": {"this_property": ["r²SCAN+rVV10 single point with electric field gradients (8 atoms, 1,728 k-points): 2.8 min on 4 vCPUs (Intel Xeon).", "r²SCAN+rVV10 single point with electric field gradients on a coarser k-mesh as a check (8 atoms, 896 k-points): 41 s on 4 vCPUs (Intel Xeon).", "r²SCAN+rVV10 single point (8 atoms, 400 k-points): 31 s on 4 vCPUs (AMD EPYC).", "Together these used 16 vCPU-minutes."]}}